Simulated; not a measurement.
{"formula": "Cr4O2SeS", "space_group": "Pm", "property": "a calculation that gave no result", "of": {"calculation": "magnetocrystalline anisotropy", "settings": {"functional": "r2SCAN", "self-consistent": false}}, "method": {"name": "magnetocrystalline anisotropy, for the crystal as relaxed in r²SCAN", "program": "dft"}, "notes": ["The remaining notes are on the crystal's structure and ground state.", "r²SCAN can choose the wrong magnetic order, or give one to a crystal that really has none.", "r²SCAN puts the magnetic metals Cr, Fe and Co too low in energy beside many of their compounds, so this crystal's energy above the hull may be too high."], "caution": "The crystal's structure or ground state is in some doubt; see the notes after the results.", "structure": {"cell": {"a": 3.296, "b": 6.18, "c": 5.973, "beta": 104.03}, "sites": [["Cr", "1a", 0, 0, 0], ["Cr", "1b", 0.3632, 0.5, 0.8458], ["Cr", "2c", 0.6787, 0.2546, 0.4116], ["O", "1a", 0.5979, 0, 0.2042], ["O", "1b", 0.7625, 0.5, 0.6315], ["Se", "1a", 0.3524, 0, 0.6696], ["S", "1b", 0.9935, 0.5, 0.16]], "relaxed_in": "r²SCAN", "starting_structure": "a calculated one from the Open Quantum Materials Database"}, "ground_state": {"method": "r²SCAN", "program": "dft", "energy_above_hull_meV_per_atom": 161, "magnetic_order": "antiferromagnetic"}, "notes_on_the_results": {"notes": ["The anisotropy is not settled, since spin–orbit coupling cants the spins or mixes the levels too strongly for second variation to hold. Second variation gives K = 1.00 MJ/m³, which isn't given as a value. Spin–orbit coupling is added to the collinear state by second variation. In r²SCAN the spin moments within atomic spheres are Cr1 ±3.01, Cr2 ±3.06, Cr3 ±2.91 μB. Without spin–orbit coupling, and on a rough k-mesh, the gap is about 0.7 eV. The finest k-mesh has 576 points, with 134 empty bands and a smearing of 0.05 eV.", "The remaining notes are on the crystal's structure and ground state.", "The crystal's relaxation began in space group Amm2 with 8 atoms in the primitive cell, and didn't keep that symmetry.", "Without a U, the gap in r²SCAN of a compound with moments on an open d shell can be several times too narrow."]}, "run_times": {"this_calculation": ["r²SCAN single point with force-theorem magnetic anisotropy, 2 runs (16 atoms, 72 k-points, spin-polarised): 57 s and 3.8 min (576-point k-mesh for the non-self-consistent bands) on 16 vCPUs (AMD EPYC).", "pymatgen, Ewald sums of magnetic dipoles: 1 s on 4 vCPUs (AMD EPYC).", "Together these used 77 vCPU-minutes."]}}